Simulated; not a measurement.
{"formula": "Ba2CaSnTe4", "space_group": "P2/m", "property": "relaxed structure and formation energy", "method": {"name": "r²SCAN+rVV10", "program": "dft", "known_error": "On compounds with a large volume per atom in our tests, it missed measured formation enthalpies by 0.06 eV per atom and volumes by 1.7% on average. Its competing phases and elements may have used one too. Put on one zero, their energies agreed within 0.13 meV per atom in nine of ten, but about one magnetic run in fifty ended in another state."}, "notes": ["A learned potential took the relaxation's first steps, and DFT finished it. No distortion of lower symmetry was looked for, except any that an order of spins or orbitals brings, so the crystal may be unstable against one.", "The values with spin–orbit coupling rest on a further run, with no atom moved. All the others leave it out.", "The hull is built from a list of measured and predicted phases of these elements, in the same method. Most of those were relaxed by a learned potential and then loosely by DFT, which in a few left the potential's cell as it was.", "A label such as Ba1 counts that element's sites, in the structure's order.", "The formation energy is relative to bcc Ba, fcc Ca, grey Sn and trigonal Te.", "Our list of phases has no other structure of this formula, so none was compared.", "The gap in r²SCAN+rVV10 is typically 20 to 30% too narrow, by our tests."], "values": {"formation_energy_eV_per_atom": -1.561, "energy_above_hull_meV_per_atom": 48, "cohesive_energy_eV_per_atom": 4.08, "band_gap_eV": 1.69, "gap_is_direct": false, "least_direct_gap_eV": 2.07, "density_g_per_cm3": 5.23, "volume_Å3_per_atom": 37.46, "magnetic_order": "none", "formation_energy_with_spin_orbit_eV_per_atom": -1.552, "band_gap_with_spin_orbit_eV": 1.63, "least_direct_gap_with_spin_orbit_eV": 1.86, "dimensions_of_bonding": 3, "is_polar": false, "nearest_neighbours_Å": {"Ca–Te": 3.23, "Sn–Te": 3.24, "Ba–Te": 3.46}, "neighbours": {"Ba1": "6 Te at 3.46 Å [BaTe₆ octahedron, angles 86 to 94°]", "Ba2": "6 Te at 3.47 Å [BaTe₆ octahedron, angles 86 to 94°]", "Ca": "6 Te at 3.23 Å [CaTe₆ octahedron, angles 86 to 94°]", "Sn": "6 Te at 3.24 Å [SnTe₆ octahedron, angles 86 to 94°]", "Te1": "2 Ca at 3.23 Å, 1 Sn at 3.24 Å and 3 Ba (1 at 3.46 and 2 at 3.47 Å)", "Te2": "1 Ca at 3.23 Å, 2 Sn at 3.24 Å and 3 Ba (2 at 3.46 and 1 at 3.47 Å)"}, "lowest_mixture_of_other_formulas": [{"formula": "BaTe", "space_group": "Fm-3m", "share_of_atoms": 0.5, "formation_energy_eV_per_atom": -2.114, "structure_is_from": "the Materials Project"}, {"formula": "CaTe", "space_group": "Fm-3m", "share_of_atoms": 0.25, "formation_energy_eV_per_atom": -1.927, "structure_is_from": "the Materials Project"}, {"formula": "SnTe", "space_group": "Fm-3m", "share_of_atoms": 0.25, "formation_energy_eV_per_atom": -0.283, "structure_is_from": "the Materials Project"}], "energy_above_that_mixture_meV_per_atom": 48}, "structure": {"cell": {"a": 8.196, "b": 4.719, "c": 8.21, "beta": 109.31}, "sites": [["Ba", "1a", 0, 0, 0], ["Ba", "1f", 0, 0.5, 0.5], ["Ca", "1e", 0.5, 0.5, 0], ["Sn", "1g", 0.5, 0, 0.5], ["Te", "2m", 0.2755, 0, 0.7593], ["Te", "2n", 0.2747, 0.5, 0.2568]], "relaxed_in": "r²SCAN+rVV10", "before_relaxation": {"source": "a calculated one from the Alexandria database", "space_group": "P2/m", "cell": {"a": 8.267, "b": 4.767, "c": 8.294, "beta": 109.34}, "sites": [["Ba", "1a", 0, 0, 0], ["Ba", "1f", 0, 0.5, 0.5], ["Ca", "1e", 0.5, 0.5, 0], ["Sn", "1g", 0.5, 0, 0.5], ["Te", "2m", 0.276, 0, 0.7597], ["Te", "2n", 0.2751, 0.5, 0.2564]]}}, "notes_on_the_results": {"notes": ["Through its 6 Te, Ba1 shares edges with 6 Ba, 4 Ca and 2 Sn, and corners with 6 Sn. Through its 6 Te, Ba2 shares edges with 6 Ba, 2 Ca and 4 Sn, and corners with 6 Ca. Through its 6 Te, Ca shares edges with 6 Ba, 2 Ca and 4 Sn, and corners with 6 Ba. Through its 6 Te, Sn shares edges with 6 Ba, 4 Ca and 2 Sn, and corners with 6 Ba.", "No moments survive from a start with parallel spins.", "The band gap is indirect, from the zone-boundary point k = (0, 0, 0.5) to Γ. The least direct gap lies at Γ. Here k is in the reciprocal axes of the conventional cell."]}, "run_times": {"relaxation_and_ground_state": ["The learned potential PET-MAD, first guess at the structure, which DFT may not use (8 atoms): 12 s on 4 vCPUs (Intel Xeon).", "r²SCAN+rVV10 single point, 2 runs (8 atoms): 9 s (24 k-points) and 14 s (32 k-points, spin-polarised) on 4 vCPUs (AMD EPYC).", "r²SCAN+rVV10 relaxation (8 atoms, 32 k-points, 5 steps): 21 s on 4 vCPUs (AMD EPYC).", "r²SCAN+rVV10 relaxation (8 atoms, 120 k-points, 3 steps): 10 s on 16 vCPUs (AMD EPYC).", "r²SCAN+rVV10 single point with band energies, 2 runs (8 atoms, 32 k-points): 10 s (bands at 57 k-points) and 11 s (bands at 89 k-points) on 16 vCPUs (AMD EPYC).", "r²SCAN+rVV10+SOC single point with band energies (8 atoms, 24 k-points, bands at 10 k-points): 10 s on 16 vCPUs (AMD EPYC).", "Together these used 15 vCPU-minutes."]}}